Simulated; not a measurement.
{"material": "amorphous Y₀.₆B₀.₄O₀.₉₁N₀.₃₉ on GaN", "family": "amorphous insulators on GaN and silicon carbide", "design": {"channel": "GaN", "host": "Y", "guest": "B", "share": 0.4, "nitrogen": 0.3}, "what": "one cell of amorphous Y₀.₆B₀.₄O₀.₉₁N₀.₃₉", "formula": "Y30B20N20O45", "method": "Quenched from the melt with the learned potential PET-MAD, which also gave the vibrations, and relaxed with its cell in r²SCAN (our DFT code). The gap with vibrations is from one snapshot, so its difference from the gap at rest is noisy. A gap is at Γ. It passes over one filled level for every 20 anions, and up to as many empty ones that are spread over fewer than ten atoms. The optical permittivity is from r²SCAN in VASP.", "check_against_measurements": {"summary": "Barriers for holes were compared with 18 photoemission values from three groups, mostly of simple oxides on GaN. A change of insulator within one group's values was 0.63 eV off, against 1.03 eV for predicting no change, but among the metal oxides alone it was hardly better than predicting no change. Barriers for electrons failed the same check (1.6 eV off, no better than no change), and oxynitrides, the interface's own dipole and the other properties are unchecked.", "properties": {"barrier for holes": {"bar": "missed, with an error in a change of 0.63 eV, where 0.5 was allowed and predicting no change gives 1.03", "least_change_taken_as_resolved": "0.65 eV"}}, "failed": {"barrier for electrons": "an error in a change of 1.63 eV, against a bar of 0.50 and 1.60 for predicting no change"}}, "known_limit": "Against 12 measured cases on GaN and SiC, ten of this method's conduction edges were within about 0.8 eV, as often high as low. MgO's was about 3 eV too low, and that of an oxide of Al and Ti 1.5 eV too high. So a change in the barrier for electrons between insulators was no better than predicting none.", "caveats": ["By our own rule, a cell is partly crystallised if its cations' strongest Bragg peak is over half a perfect crystal's. Glassy ones have 0.15 to 0.4 of it, and some lie between.", "The hybrid's gaps of these glasses can miss those of real films by about 2 eV either way. Silica's is 9.9 eV against a measured 8.9 (Afanas'ev and Stesmans, 2000), and MgO's barriers on GaN are 2.3 eV for holes and 0.1 for electrons, against a measured 1.2 and 2.8 (Supardan and colleagues, 2019)."], "quench_ps": 13.8, "partly_crystallised": false, "density_g_cm3": 4.047, "optical_permittivity_zz": 3.709, "gap_ev": {"r2scan": 3.069, "hse06": 3.939, "dielectric_dependent_pbe0": 4.828, "dielectric_dependent_pbe0_with_vibrations": 4.469}, "cations": {"B": {"anions_around": 2.75, "median_bond_angstrom": 1.401}, "Y": {"anions_around": 6.3, "median_bond_angstrom": 2.325}}, "largest_force_left_ev_angstrom": 0.027, "structure_from_learned_potential": {"lattice_angstrom": [[11.802, 0.0, 0.0], [0.0, 11.802, 0.0], [0.0, 0.0, 11.802]], "sites_fractional": [["O", 0.0207, 0.6987, 0.5843], ["O", 0.9144, 0.3659, 0.2184], ["O", 0.7288, 0.9326, 0.2848], ["N", 0.4546, 0.4284, 0.6697], ["B", 0.4761, 0.5175, 0.732], ["O", 0.4181, 0.1564, 0.8461], ["O", 0.4173, 0.192, 0.5714], ["B", 0.1305, 0.7284, 0.2848], ["Y", 0.1849, 0.6759, 0.6759], ["B", 0.7113, 0.1469, 0.5596], ["N", 0.6663, 0.2609, 0.2541], ["B", 0.3443, 0.2304, 0.9008], ["Y", 0.2609, 0.2845, 0.2223], ["Y", 0.3054, 0.4477, 0.5423], ["B", 0.7059, 0.8606, 0.7769], ["O", 0.0021, 0.9607, 0.6524], ["B", 0.3864, 0.4992, 0.343], ["Y", 0.8501, 0.0395, 0.3948], ["B", 0.676, 0.0066, 0.9851], ["B", 0.8449, 0.1163, 0.9149], ["O", 0.7426, 0.7297, 0.3123], ["N", 0.3318, 0.2297, 0.0215], ["O", 0.499, 0.349, 0.9658], ["O", 0.9176, 0.8729, 0.4207], ["Y", 0.7109, 0.6212, 0.7654], ["Y", 0.6461, 0.4703, 0.0159], ["O", 0.1158, 0.341, 0.9141], ["N", 0.0352, 0.6537, 0.3182], ["O", 0.1877, 0.7947, 0.3653], ["N", 0.6857, 0.9693, 0.726], ["O", 0.9022, 0.4914, 0.4324], ["B", 0.0396, 0.1924, 0.2475], ["O", 0.3191, 0.6251, 0.5447], ["Y", 0.7709, 0.4225, 0.3109], ["Y", 0.8168, 0.2145, 0.1303], ["O", 0.3464, 0.902, 0.9831], ["Y", 0.1879, 0.8122, 0.9861], ["Y", 0.7231, 0.7828, 0.9921], ["N", 0.8053, 0.807, 0.8228], ["O", 0.5102, 0.5952, 0.7998], ["O", 0.2753, 0.4584, 0.3417], ["N", 0.3704, 0.2103, 0.3656], ["O", 0.9375, 0.1327, 0.2525], ["N", 0.2142, 0.1799, 0.5195], ["B", 0.4091, 0.3319, 0.0392], ["Y", 0.978, 0.8836, 0.809], ["O", 0.4812, 0.8158, 0.2849], ["Y", 0.1044, 0.1322, 0.964], ["N", 0.5927, 0.9334, 0.9808], ["N", 0.6657, 0.1737, 0.6767], ["Y", 0.361, 0.7696, 0.4313], ["Y", 0.0786, 0.8915, 0.505], ["Y", 0.5502, 0.9766, 0.3354], ["Y", 0.8316, 0.3273, 0.8226], ["O", 0.2888, 0.3011, 0.8219], ["Y", 0.9618, 0.4956, 0.6204], ["O", 0.0912, 0.2062, 0.141], ["O", 0.0409, 0.0837, 0.4645], ["N", 0.6416, 0.1007, 0.4703], ["O", 0.9426, 0.3278, 0.6812], ["B", 0.7673, 0.8281, 0.2528], ["B", 0.3186, 0.8672, 0.6844], ["O", 0.0653, 0.9542, 0.9671], ["B", 0.8842, 0.569, 0.9218], ["O", 0.9282, 0.1901, 0.9622], ["O", 0.7686, 0.6018, 0.9492], ["N", 0.7657, 0.0739, 0.9986], ["O", 0.4667, 0.9115, 0.489], ["N", 0.1579, 0.733, 0.1628], ["N", 0.3019, 0.6383, 0.9655], ["O", 0.8217, 0.8138, 0.148], ["Y", 0.8905, 0.6911, 0.4458], ["O", 0.4056, 0.5993, 0.2843], ["B", 0.7193, 0.4925, 0.5391], ["Y", 0.9843, 0.1455, 0.6499], ["Y", 0.4572, 0.7639, 0.9021], ["Y", 0.067, 0.4565, 0.3524], ["N", 0.8362, 0.1142, 0.796], ["O", 0.6704, 0.5151, 0.1944], ["B", 0.3296, 0.1926, 0.4759], ["Y", 0.2758, 0.1341, 0.6954], ["O", 0.3407, 0.7773, 0.7524], ["B", 0.1204, 0.1691, 0.439], ["O", 0.6724, 0.419, 0.8154], ["B", 0.731, 0.0792, 0.7376], ["O", 0.121, 0.127, 0.7827], ["O", 0.8272, 0.1519, 0.5424], ["O", 0.7973, 0.3604, 0.0121], ["B", 0.2593, 0.5688, 0.8889], ["Y", 0.5382, 0.2707, 0.43], ["O", 0.1104, 0.7613, 0.8249], ["B", 0.1996, 0.3828, 0.8505], ["O", 0.5704, 0.6803, 0.0405], ["N", 0.5254, 0.101, 0.1803], ["Y", 0.5732, 0.6704, 0.2261], ["O", 0.1227, 0.4675, 0.5393], ["O", 0.2449, 0.8486, 0.5938], ["Y", 0.543, 0.2979, 0.7699], ["O", 0.4623, 0.4484, 0.4106], ["Y", 0.4426, 0.0481, 0.0168], ["O", 0.6812, 0.4044, 0.4874], ["O", 0.61, 0.7872, 0.7904], ["O", 0.3638, 0.9724, 0.7044], ["Y", 0.9712, 0.6942, 0.1467], ["Y", 0.5322, 0.0176, 0.6195], ["B", 0.5928, 0.1843, 0.2121], ["N", 0.9678, 0.5759, 0.0054], ["N", 0.7625, 0.5832, 0.5873], ["O", 0.1426, 0.4436, 0.1688], ["Y", 0.0052, 0.4018, 0.0574], ["O", 0.3849, 0.4045, 0.1255], ["N", 0.1048, 0.2395, 0.3407], ["N", 0.2172, 0.4984, 0.8091], ["O", 0.8907, 0.5277, 0.8098], ["Y", 0.2701, 0.572, 0.1461]]}, "structure_after_r2scan": {"lattice_angstrom": [[12.214, 0.004, -0.373], [0.004, 11.22, 0.105], [-0.373, 0.105, 11.639]], "sites_fractional": [["O", 0.0214, 0.7053, 0.5746], ["O", 0.9388, 0.3825, 0.2145], ["O", 0.6925, 0.921, 0.2815], ["N", 0.4248, 0.4372, 0.7076], ["B", 0.4654, 0.5127, 0.7815], ["O", 0.3928, 0.1738, 0.8288], ["O", 0.4522, 0.2043, 0.5657], ["B", 0.1327, 0.7335, 0.2849], ["Y", 0.1874, 0.6744, 0.6673], ["B", 0.7084, 0.1476, 0.5462], ["N", 0.7294, 0.2245, 0.2438], ["B", 0.3183, 0.239, 0.8874], ["Y", 0.2591, 0.2733, 0.2258], ["Y", 0.2989, 0.4346, 0.5575], ["B", 0.7042, 0.8494, 0.7691], ["O", 0.9691, 0.9483, 0.6425], ["B", 0.3844, 0.4903, 0.3624], ["Y", 0.8102, 0.0481, 0.3715], ["B", 0.6772, 0.013, 0.9855], ["B", 0.8461, 0.1011, 0.9126], ["O", 0.7366, 0.7146, 0.3057], ["N", 0.3174, 0.2339, 0.0123], ["O", 0.4982, 0.3299, 0.9841], ["O", 0.9121, 0.8873, 0.3992], ["Y", 0.698, 0.6076, 0.7544], ["Y", 0.638, 0.4629, 0.0095], ["O", 0.0872, 0.3451, 0.9265], ["N", 0.0308, 0.6676, 0.2979], ["O", 0.1766, 0.8073, 0.3741], ["N", 0.6813, 0.9591, 0.7112], ["O", 0.9133, 0.4905, 0.4289], ["B", 0.0538, 0.1764, 0.2705], ["O", 0.3088, 0.6305, 0.5368], ["Y", 0.7884, 0.416, 0.2979], ["Y", 0.8707, 0.2123, 0.1228], ["O", 0.3517, 0.9196, 0.9764], ["Y", 0.2056, 0.8131, 0.9845], ["Y", 0.7315, 0.7781, 0.9906], ["N", 0.8036, 0.7953, 0.8143], ["O", 0.5202, 0.5781, 0.8539], ["O", 0.2757, 0.4534, 0.3472], ["N", 0.3819, 0.1743, 0.3622], ["O", 0.9543, 0.123, 0.2828], ["N", 0.258, 0.2249, 0.529], ["B", 0.4069, 0.3229, 0.0476], ["Y", 0.9771, 0.8711, 0.808], ["O", 0.4629, 0.814, 0.26], ["Y", 0.1089, 0.13, 0.9701], ["N", 0.5921, 0.9423, 0.9737], ["N", 0.6709, 0.1721, 0.662], ["Y", 0.3518, 0.7632, 0.4081], ["Y", 0.0664, 0.8984, 0.5052], ["Y", 0.5214, 0.9815, 0.3208], ["Y", 0.8278, 0.3252, 0.8251], ["O", 0.2369, 0.2939, 0.8163], ["Y", 0.9631, 0.5014, 0.623], ["O", 0.0927, 0.1778, 0.1585], ["O", 0.0995, 0.1036, 0.527], ["N", 0.6369, 0.0992, 0.4539], ["O", 0.9408, 0.3285, 0.6919], ["B", 0.7513, 0.8247, 0.2513], ["B", 0.3268, 0.8683, 0.6923], ["O", 0.056, 0.9293, 0.9977], ["B", 0.8664, 0.5992, 0.9156], ["O", 0.9371, 0.1687, 0.9542], ["O", 0.7525, 0.5933, 0.9399], ["N", 0.7724, 0.072, 0.0017], ["O", 0.4577, 0.9002, 0.4773], ["N", 0.1792, 0.7381, 0.1713], ["N", 0.3104, 0.6368, 0.9729], ["O", 0.8157, 0.83, 0.1583], ["Y", 0.8944, 0.695, 0.4251], ["O", 0.4118, 0.5925, 0.3031], ["B", 0.7241, 0.4871, 0.5232], ["Y", 0.9669, 0.1396, 0.6544], ["Y", 0.4672, 0.7732, 0.9075], ["Y", 0.0718, 0.4647, 0.3492], ["N", 0.8311, 0.1008, 0.7929], ["O", 0.6507, 0.4862, 0.1964], ["B", 0.3611, 0.1971, 0.4792], ["Y", 0.2489, 0.0974, 0.6849], ["O", 0.3483, 0.7637, 0.7485], ["B", 0.1565, 0.1916, 0.4661], ["O", 0.6641, 0.4033, 0.8071], ["B", 0.73, 0.071, 0.7268], ["O", 0.1109, 0.0853, 0.7908], ["O", 0.8211, 0.1543, 0.5279], ["O", 0.8177, 0.3686, 0.0112], ["B", 0.2498, 0.5715, 0.8995], ["Y", 0.5434, 0.2665, 0.3834], ["O", 0.1246, 0.7686, 0.818], ["B", 0.1653, 0.3835, 0.8577], ["O", 0.5813, 0.686, 0.05], ["N", 0.5359, 0.1339, 0.1767], ["Y", 0.5693, 0.6625, 0.2305], ["O", 0.1236, 0.4754, 0.553], ["O", 0.2319, 0.884, 0.6197], ["Y", 0.534, 0.281, 0.7401], ["O", 0.4534, 0.4305, 0.4365], ["Y", 0.4516, 0.0712, 0.0035], ["O", 0.6866, 0.4015, 0.4597], ["O", 0.6103, 0.7765, 0.793], ["O", 0.3895, 0.969, 0.7122], ["Y", 0.9891, 0.7835, 0.1285], ["Y", 0.5319, 0.0142, 0.6035], ["B", 0.6355, 0.1774, 0.1973], ["N", 0.9385, 0.6505, 0.0008], ["N", 0.7681, 0.576, 0.5811], ["O", 0.1488, 0.4437, 0.1619], ["Y", 0.0, 0.4619, 0.0539], ["O", 0.389, 0.3916, 0.1411], ["N", 0.1213, 0.2388, 0.3556], ["N", 0.1873, 0.5059, 0.8254], ["O", 0.8862, 0.534, 0.8175], ["Y", 0.2798, 0.569, 0.1551]]}, "run_times": ["r²SCAN and HSE06 on the channel's crystal in our DFT code (4 atoms): 11 s on 16 vCPUs (Intel Xeon).", "melt, quench and vibrations of the glass with PET-MAD, 6 runs (115 atoms): 1,959 to 2,576 s each on 4 vCPUs (AMD EPYC).", "r²SCAN relaxation of the glass in our DFT code, 6 runs (115 atoms): 217 to 849 s each on 16 vCPUs (Intel Xeon).", "levels of the glass in our DFT code, once with HSE06 and twice with dielectric-dependent PBE0, 6 runs (115 atoms): 375 to 1,295 s each on 16 vCPUs (Intel Xeon).", "melt and quench of the insulator on the channel with PET-MAD, 10 runs (291 atoms): 919 to 2,145 s each on 16 vCPUs (AMD EPYC).", "r²SCAN relaxation of the stack in our DFT code, 10 runs (381 atoms): 495 to 1,134 s each on 16 vCPUs (Intel Xeon)."]}